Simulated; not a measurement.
{"formula": "Cu4Ag3", "space_group": "C2/m", "property": "Bader charges", "method": {"name": "r²SCAN, with Bader's analysis of the density", "program": "our DFT code", "known_error": "In our tests on over 100 crystals, our DFT code's and VASP's mean charges of an element differed by 0.01 e in the median, and by about 0.3 e at most, in perchlorates, where our DFT code's match a calculation with all the electrons."}, "notes": ["A Bader charge is not an oxidation state: in a salt it's usually smaller, and in an alloy it also counts how the atoms share the space.", "Our own script averages the atoms' charges, and gives any maximum of the density on a bond between two like atoms of a non-metal or metalloid to those atoms.", "Electrons between the atoms, as in an electride, count as an atom's unless the density has a maximum there."], "values": {"mean_charges_e": {"Cu": 0.04, "Ag": -0.05}, "mean_basin_volumes_Å3": {"Cu": 12.1, "Ag": 16.6}}, "structure": {"cell": {"a": 9.474, "b": 2.813, "c": 7.353, "beta": 92.39}, "sites": [["Cu", "4i", 0.1449, 0, 0.4605], ["Cu", "4i", 0.4609, 0, 0.3078], ["Ag", "2a", 0, 0, 0], ["Ag", "4i", 0.2651, 0, 0.824]], "relaxed_in": "r²SCAN", "starting_structure": "a calculated one from the Open Quantum Materials Database"}, "ground_state": {"method": "r²SCAN", "program": "our DFT code", "energy_above_hull_meV_per_atom": 80, "magnetic_order": "none"}, "run_times": {"this_property": ["Our DFT code, r²SCAN single point with Bader charges (7 atoms, 960 k-points): 20 s on 16 vCPUs (Intel Xeon)."]}}